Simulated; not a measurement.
{"material": "Ti₃SiC₂ on GaN(10-10)", "family": "contacts to nitride semiconductors", "design": {"semiconductor": "GaN", "face": "(10-10)", "contact": "Ti3SiC2"}, "name": "Ti₃SiC₂ on GaN(10-10)", "semiconductor": "GaN", "semiconductor_face": "(10-10)", "contact": "Ti3SiC2", "contact_structure": "MAX phase", "contact_space_group": "P6_3/mmc", "spin": "none, so any magnetic order is left out", "terminating_element": null, "segregated_element": null, "method": "Periodic cells of alternating semiconductor and contact, each with two interfaces and its own orientation of the contact, which takes the strain. The learned potential PET-MAD chose each cell's endings and arrangement. Our DFT code then relaxed all but the semiconductor's middle in r²SCAN (PAW, 480 eV). A barrier joins r²SCAN's Fermi level to the bulk's HSE06 band edges through the electrostatic potential in that middle, with spin–orbit coupling in the valence edge. It and the interface energy are means of the cell's two interfaces. The interface energy is against the bulk semiconductor and the strained contact, whose strain energy is the learned potential's, at the chemical potentials given, which are in the middle of any range that is left free, and against the pure element for any added atoms. That with no reservoir has each cell at the potentials that favour it least, of those that the two crystals allow. A relaxation has settled once its forces are under 0.12 eV/Å and the next step promises under 0.03 eV, or once they are under 0.35 eV/Å and two steps have gained under 0.03 eV.", "check_against_measurements": {"summary": "This method failed its comparison with measurements on such contacts. Against published electron barriers of 13 contacts on GaN and AlN, it was 1.16 eV off (root mean square), though studies of n-type and p-type layers differ by more than that among themselves. Within one study, the difference between two contacts was 1.00 eV off, which is worse than the 0.42 eV of predicting none. AlGaN₂, BN, most compounds and interface energies are unchecked. That comparison came before the search was made to favour stoichiometric faces, and a rerun of most of its cases was still worse than predicting none. The calculated gaps of GaN and AlN are 3.15 and 5.61 eV, against a measured 3.43 (Liu et al., MRS Proceedings) and 6.02 (Physical Review B 82, 075208, 2010). So these values are this method's, and aren't known to be a real contact's.", "properties": {}}, "notes": ["every interface is clean and at 0 K; the search lets the outer 3 to 4 Å of each crystal mix, which for a reactive metal can take up most or all of the contact, as that may be only 11 Å thick", "the search is short and can miss the lowest arrangement, and the barriers have no image lowering or band bending", "the k-mesh is shifted to leave out the zone's centre, so states at a band's very edge aren't sampled; a negative barrier means that the Fermi level lies in the band, and its size is rough", "VASP supplied the band edges' small steps from the k-mesh to the true extrema, and the spin–orbit shift", "in choosing the cells, any more or less N than a stoichiometric face has was priced at whichever end of the semiconductor's range of chemical potentials favours it least"], "caution": "Some of these results are doubtful; see the notes after them.", "electron_barrier_eV": 0.68, "hole_barrier_eV": 2.47, "hse06_band_gap_eV": 3.15, "interface_energy_J_per_m2": -0.54, "interface_energy_with_no_reservoir_J_per_m2": 1.5, "values_are": "means over the cells", "cells_without_a_result": 0, "barrier_standard_error_eV": 0.27, "barrier_standard_error_is": "from the 0.27 eV by which such a contact's cells usually scatter", "chemical_potentials_against_the_elements_eV": {"Ga": -0.65, "N": -0.65, "Ti": -0.65, "Si": -1.95, "C": -0.97}, "cells": [{"contact_face": "(0001)", "contact_strains_percent": [4.0, -2.2], "area_angstrom2": 33.1, "formula": "C16Ga30N31Si4Ti24", "electron_barrier_eV": 0.68, "hole_barrier_eV": 2.47, "interface_energy_J_per_m2": -0.54, "rough_electron_barriers_at_the_semiconductors_upper_and_lower_faces_from_the_field_in_its_middle_eV": [0.77, 0.59], "k_mesh": [6, 6, 1], "largest_force_eV_per_angstrom": 0.093, "relaxation_settled": true, "thickest_mixed_layer_angstrom": 0.0, "contact_atoms": 44, "contact_atoms_over_3.6_angstrom_from_the_semiconductors": 29, "structure_from_the_learned_potential": {"lattice_angstrom": [[3.188, 5.194, 0.0], [-3.188, 5.194, 0.0], [-1.601, -1.88, 36.654]], "species": ["Ti", "Ti", "Ti", "Ti", "C", "C", "C", "C", "Ti", "Ti", "Ti", "Ti", "N", "N", "Ga", "Ga", "N", "N", "Ga", "Ga", "N", "N", "Ga", "Ga", "N", "N", "Ga", "Ga", "Ga", "N", "Ga", "N", "Ga", "N", "Ga", "N", "Ga", "N", "Ga", "N", "Ga", "N", "Ga", "N", "Ga", "N", "Ga", "N", "Ga", "N", "Ga", "N", "Ga", "N", "Ga", "N", "Ga", "N", "Ga", "N", "Ga", "Ga", "N", "N", "N", "N", "Ga", "Ga", "Ga", "Ga", "N", "N", "N", "Ti", "Ti", "Ti", "Ti", "C", "C", "C", "C", "Ti", "Ti", "Ti", "Ti", "C", "C", "C", "C", "Ti", "Ti", "Ti", "Ti", "Si", "Si", "Si", "Si", "Ti", "Ti", "Ti", "Ti", "C", "C", "C", "C"], "cartesian_positions_angstrom": [[1.595, 5.169, -14.559], [-1.593, 5.169, -14.559], [0.001, 7.76, -14.548], [0.001, 2.567, -14.548], [-1.594, 6.912, -13.266], [1.595, 6.912, -13.266], [-0.0, 9.481, -13.23], [-0.0, 4.287, -13.23], [-0.001, 6.02, -12.24], [-0.001, 0.826, -12.24], [1.594, 3.464, -12.132], [-1.595, 3.464, -12.132], [1.593, 3.196, -10.137], [-1.595, 3.196, -10.137], [-1.594, 5.206, -10.104], [1.595, 5.206, -10.104], [0.0, 5.836, -9.181], [0.0, 0.642, -9.181], [-0.001, 7.788, -9.2], [-0.001, 2.594, -9.2], [-0.0, 8.425, -7.372], [-0.0, 3.231, -7.372], [-0.0, 10.377, -7.323], [-0.0, 5.183, -7.323], [-1.595, 5.833, -6.434], [1.594, 5.833, -6.434], [1.594, 7.788, -6.436], [-1.594, 7.788, -6.436], [1.594, 5.193, -4.583], [1.594, 3.238, -4.608], [-1.594, 5.193, -4.583], [-1.595, 3.238, -4.608], [0.0, 2.599, -3.682], [0.0, 0.642, -3.682], [0.0, 7.792, -3.682], [0.0, 5.836, -3.682], [0.0, 0.002, -1.841], [0.0, 8.433, -1.841], [0.0, 5.196, -1.841], [0.0, 3.239, -1.841], [1.594, 2.599, -0.92], [-1.594, 5.836, -0.92], [-1.594, 2.599, -0.92], [1.594, 5.836, -0.92], [-1.594, 5.196, 0.92], [-1.594, 3.239, 0.92], [1.594, 5.196, 0.92], [1.594, 3.239, 0.92], [0.0, 7.792, 1.841], [0.0, 5.836, 1.841], [0.0, 2.599, 1.841], [0.0, 0.642, 1.841], [0.0, 5.196, 3.682], [0.0, 3.239, 3.682], [0.0, 0.002, 3.682], [0.0, 8.433, 3.682], [-1.594, 2.611, 4.623], [1.594, 5.849, 4.556], [1.594, 2.602, 4.623], [-1.594, 5.842, 4.578], [1.595, 5.189, 6.336], [-1.593, 5.189, 6.376], [-1.594, 3.241, 6.527], [1.595, 3.24, 6.529], [-0.015, 0.668, 7.217], [0.017, 5.86, 7.219], [-0.0, 7.802, 7.491], [0.002, 2.61, 7.493], [-0.083, 10.338, 8.94], [0.094, 5.15, 8.947], [-0.025, 3.258, 9.447], [0.027, 8.449, 9.448], [-1.596, 5.878, 9.718], [-1.597, 4.091, 10.839], [0.126, 1.657, 10.874], [1.592, 4.153, 10.872], [-0.132, 6.849, 10.878], [1.592, 7.596, 12.001], [-0.006, 10.22, 12.02], [0.002, 5.026, 12.021], [-1.597, 7.639, 12.064], [1.592, 5.884, 13.256], [-0.013, 3.297, 13.284], [0.006, 8.491, 13.285], [-1.597, 5.861, 13.294], [-1.596, 4.147, 14.594], [-0.004, 1.551, 14.587], [-0.0, 6.745, 14.587], [1.592, 4.15, 14.588], [1.592, 7.599, 15.678], [-0.007, 10.201, 15.683], [0.003, 5.007, 15.684], [-1.596, 7.602, 15.675], [-0.01, 8.416, 17.7], [1.589, 5.825, 17.702], [-1.6, 5.829, 17.7], [-0.003, 3.222, 17.7], [1.589, 7.6, 19.722], [-0.005, 10.199, 19.716], [-0.006, 5.005, 19.716], [-1.6, 7.6, 19.724], [-1.6, 4.145, 20.814], [-0.006, 1.55, 20.814], [-0.005, 6.744, 20.814], [1.589, 4.145, 20.815]]}, "structure_relaxed_in_r2scan": {"lattice_angstrom": [[3.188, 5.194, 0.0], [-3.188, 5.194, 0.0], [-1.597, -1.918, 36.63]], "species": ["Ti", "Ti", "Ti", "Ti", "C", "C", "C", "C", "Ti", "Ti", "Ti", "Ti", "N", "N", "Ga", "Ga", "N", "N", "Ga", "Ga", "N", "N", "Ga", "Ga", "N", "N", "Ga", "Ga", "Ga", "N", "Ga", "N", "Ga", "N", "Ga", "N", "Ga", "N", "Ga", "N", "Ga", "N", "Ga", "N", "Ga", "N", "Ga", "N", "Ga", "N", "Ga", "N", "Ga", "N", "Ga", "N", "Ga", "N", "Ga", "N", "Ga", "Ga", "N", "N", "N", "N", "Ga", "Ga", "Ga", "Ga", "N", "N", "N", "Ti", "Ti", "Ti", "Ti", "C", "C", "C", "C", "Ti", "Ti", "Ti", "Ti", "C", "C", "C", "C", "Ti", "Ti", "Ti", "Ti", "Si", "Si", "Si", "Si", "Ti", "Ti", "Ti", "Ti", "C", "C", "C", "C"], "cartesian_positions_angstrom": [[1.594, 5.195, -14.58], [-1.594, 5.195, -14.58], [-0.0, 7.792, -14.557], [-0.0, 2.598, -14.558], [-1.594, 6.929, -13.276], [1.594, 6.929, -13.276], [-0.0, 9.523, -13.239], [-0.0, 4.33, -13.242], [-0.0, 6.055, -12.261], [-0.0, 0.862, -12.261], [1.593, 3.471, -12.162], [-1.593, 3.471, -12.162], [1.594, 3.192, -10.15], [-1.594, 3.192, -10.15], [-1.594, 5.213, -10.119], [1.594, 5.213, -10.119], [-0.0, 5.836, -9.164], [-0.0, 0.642, -9.165], [-0.0, 7.786, -9.21], [-0.0, 2.592, -9.21], [-0.0, 8.426, -7.367], [-0.0, 3.231, -7.367], [-0.0, 10.376, -7.332], [-0.0, 5.182, -7.332], [-1.594, 5.83, -6.43], [1.594, 5.83, -6.43], [1.594, 7.785, -6.441], [-1.594, 7.785, -6.441], [1.594, 5.192, -4.589], [1.594, 3.237, -4.605], [-1.594, 5.192, -4.589], [-1.594, 3.237, -4.605], [0.0, 2.599, -3.682], [0.0, 0.642, -3.682], [0.0, 7.792, -3.682], [0.0, 5.836, -3.682], [0.0, 0.002, -1.841], [0.0, 8.433, -1.841], [0.0, 5.196, -1.841], [0.0, 3.239, -1.841], [1.594, 2.599, -0.92], [-1.594, 5.836, -0.92], [-1.594, 2.599, -0.92], [1.594, 5.836, -0.92], [-1.594, 5.196, 0.92], [-1.594, 3.239, 0.92], [1.594, 5.196, 0.92], [1.594, 3.239, 0.92], [0.0, 7.792, 1.841], [0.0, 5.836, 1.841], [0.0, 2.599, 1.841], [0.0, 0.642, 1.841], [0.0, 5.196, 3.682], [0.0, 3.239, 3.682], [0.0, 0.002, 3.682], [0.0, 8.433, 3.682], [-1.594, 2.613, 4.637], [1.594, 5.853, 4.546], [1.594, 2.603, 4.635], [-1.594, 5.844, 4.567], [1.594, 5.199, 6.339], [-1.595, 5.203, 6.38], [-1.595, 3.256, 6.522], [1.594, 3.249, 6.519], [-0.018, 0.681, 7.205], [0.017, 5.875, 7.205], [-0.0, 7.813, 7.508], [-0.001, 2.619, 7.508], [-0.087, 10.345, 8.938], [0.085, 5.152, 8.938], [-0.013, 3.253, 9.433], [0.011, 8.446, 9.433], [-1.596, 5.856, 9.717], [-1.596, 4.091, 10.852], [0.118, 1.623, 10.882], [1.592, 4.122, 10.85], [-0.121, 6.817, 10.882], [1.592, 7.585, 11.987], [-0.007, 10.202, 12.001], [0.003, 5.008, 12.001], [-1.596, 7.619, 12.033], [1.592, 5.87, 13.237], [-0.009, 3.286, 13.275], [0.005, 8.48, 13.275], [-1.596, 5.857, 13.288], [-1.596, 4.14, 14.554], [-0.003, 1.544, 14.556], [-0.001, 6.738, 14.556], [1.592, 4.145, 14.558], [1.592, 7.59, 15.655], [-0.007, 10.193, 15.661], [0.003, 4.999, 15.662], [-1.596, 7.595, 15.66], [-0.004, 8.413, 17.67], [1.592, 5.84, 17.67], [-1.597, 5.837, 17.666], [-0.002, 3.218, 17.67], [1.591, 7.592, 19.699], [-0.001, 10.193, 19.7], [-0.005, 4.999, 19.699], [-1.597, 7.592, 19.699], [-1.597, 4.142, 20.788], [-0.003, 1.543, 20.8], [-0.002, 6.737, 20.8], [1.591, 4.143, 20.786]]}}], "notes_on_the_results": {"notes": ["a negative interface energy may mean that the two crystals gain by reacting, or may come from where a free chemical potential was put in its range. The barrier is that of the arrangements found, and another search could give a different one", "the search could add or remove atoms at the chemical potentials given, as if from a reservoir, and the interface energy includes what that gained; had the two crystals been their only source, with pure elements left over, the same cells would give 1.50 J/m², or less if those elements reacted in turn"]}, "run_times": ["structure search with the learned potential PET-MAD (105 atoms): 603 s on 16 vCPUs (AMD EPYC).", "r²SCAN relaxation in our DFT code (105 atoms): 176 s on 16 vCPUs (AMD EPYC).", "r²SCAN single point in our DFT code (105 atoms): 397 s on 16 vCPUs (AMD EPYC)."]}